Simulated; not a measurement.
{"formula": "Cu3P11", "space_group": "Cm", "property": "second-order optical susceptibility", "method": {"name": "r²SCAN perturbation theory to third order, for the electrons at low frequency with the ions held", "program": "The DFT code, with our own scripts for the figures over directions", "known_error": "In our tests on CdTe, ZnGeP₂, GaAs and ZnO, whose gaps in r²SCAN are under 1.5 eV, the largest entries were 1.2, 1.2, 1.35 and 3.2 times those measured with infrared light (ZnO's by Zu et al., arXiv:2304.14532), and a smaller entry was far rougher."}, "notes": ["The response has local fields but no excitons, and keeps r²SCAN's own gap, which is about 1.0 eV on its k-mesh, though a mesh can miss the band edges.", "d is half of χ⁽²⁾, in Voigt's notation with x along a, y along b and z normal to both. Symmetry, and Kleinman's at low frequency, gives the entries that aren't listed, and all change sign in the inverted crystal.", "A powder's d is Kurtz and Perry's root mean square over orientations, which ignores phase matching. The largest d is a size, without its sign.", "Copper's filled 3d levels lie too high in r²SCAN, which often makes the gap far too narrow, so the electrons' response may be several times too large."], "values": {"powder_d_pm_per_V": 42.0, "largest_d_with_pump_and_harmonic_polarised_alike_pm_per_V": 69.9, "light_polarised_for_that_d": "at θ = 64° from z and φ = 118° from x", "d_pm_per_V": {"d12": -48.8, "d32": 32.9, "d33": 27.8, "d11": 23.3, "d13": -10.3, "d31": 2.86}, "refractive_indices_for_light_polarised": {"at θ = 66° from z and φ = 180° from x": 3.482, "along b": 3.548, "at θ = 24° from z and φ = 0° from x": 3.569}, "miller_ratio_pm_per_V": 0.028}, "structure": {"cell": {"a": 12.616, "b": 7.239, "c": 6.336, "beta": 119.44}, "sites": [["Cu", "2a", 0, 0, 0], ["Cu", "2a", 0.2878, 0, 0.5656], ["Cu", "2a", 0.5789, 0, 0.3892], ["P", "2a", 0.0808, 0, 0.4247], ["P", "2a", 0.4724, 0, 0.9547], ["P", "2a", 0.7988, 0, 0.6075], ["P", "4b", 0.018, 0.2535, 0.5199], ["P", "4b", 0.0679, 0.2624, 0.9092], ["P", "4b", 0.2573, 0.3433, 0.0419], ["P", "4b", 0.3245, 0.2651, 0.4191]], "relaxed_in": "r²SCAN", "starting_structure": "a calculated one from the Open Quantum Materials Database"}, "ground_state": {"method": "r²SCAN", "program": "dft", "energy_above_hull_meV_per_atom": 22, "magnetic_order": "none"}, "notes_on_the_results": {"notes": ["Miller's ratio is the powder's d over the cube of the mean linear susceptibility. The run bounds its own numerical error at 0.23 pm/V in an entry of d.", "The remaining notes are on the crystal's structure and ground state.", "At its size, the gap in r²SCAN is typically 20 to 40% too narrow, by our tests, and can be under half the real one."]}, "run_times": {"this_property": ["r²SCAN DFPT Raman tensors and χ⁽²⁾ with their ground state (14 atoms, 4×4×4 k-mesh, 252-point k-mesh for the density and further k-points of its own for the field's response): 7.1 min on 16 vCPUs (Intel Xeon)."]}}